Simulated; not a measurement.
{"formula": "LaPd2F8", "space_group": "C2/m", "property": "orbital make-up of the electronic states", "method": {"name": "r²SCAN, with Löwdin's projections of the states", "program": "our DFT code", "known_error": "In our tests on 61 crystals, our DFT code and VASP agreed within 0.05 eV on a centre and 1 point on a share nine times in ten, but another choice of orbitals often changes a share by 10 to 60% of itself, and typically moves a centre by 0.1 eV, or by 0.3 for an early metal's d and 0.7 for a metal's p."}, "notes": ["Our DFT code projects the states on free atoms' orbitals, made orthogonal by Löwdin's method, and our own script averages over energy, so counts and shares are approximate.", "A shell's centre is the mean energy of the middle 80% of its filled states, over all its element's atoms, and its marks are the means around their 10% and 90% points. Its count includes its share of the bonds, so a formally empty shell has one too.", "What a shell has below the lowest energy that is counted, as in the 2s bands of N, O and F, is left out, so its count can be short.", "Energies are from the valence-band top, and states are counted down to −12 eV. A shell may have gaps between its marks, so its centre is a mean and needn't be a level. Weight in a distant band can pull a mark far out, and the centre too.", "The shares of the highest filled and the lowest empty state are means over any states that are degenerate with them. Those within 0.3 eV can differ, since a flatter band nearby can outweigh that state.", "The rest of the states lies in shells that aren't named, such as most elements' outer s, or in no orbital, as between the atoms. Most metals' empty p shells aren't projected on, so their neighbours' counts and shares take in part of that weight.", "The d shell of La is wide enough to take in part of the neighbours' states, so its weight in the filled states can be too high.", "The f shell of La is empty in the free atom, so its count is mixed in from other states, and its weight in the filled states depends much on the projection.", "The remaining notes are on the crystal's structure and ground state.", "r²SCAN can choose the wrong magnetic order, or give one to a crystal that really has none."], "caution": "The crystal's structure or ground state is in some doubt; see the notes after the results.", "values": {"filled_shells": {"La 5d": {"electrons_per_atom": 0.8, "centre_eV": -4.47, "lower_mark_eV": -6.1, "upper_mark_eV": -1.9}, "La 4f": {"electrons_per_atom": 0.2, "centre_eV": -3.51, "lower_mark_eV": -5.4, "upper_mark_eV": -1.0}, "Pd 4d": {"electrons_per_atom": 8.1, "centre_eV": -2.52, "lower_mark_eV": -5.7, "upper_mark_eV": -0.6}, "F 2p": {"electrons_per_atom": 5.5, "centre_eV": -3.74, "lower_mark_eV": -5.6, "upper_mark_eV": -1.7}}, "shares_within_0.3_eV_of_the_valence_band_top_percent": {"Pd 4d": 69, "F 2p": 25, "the rest": 5}, "shares_within_0.3_eV_of_the_conduction_band_bottom_percent": {"Pd 4d": 76, "F 2p": 17, "La 5d": 1, "the rest": 6}, "shares_of_the_highest_filled_state_percent": {"Pd 4d": 68, "F 2p": 26, "the rest": 5}, "shares_of_the_lowest_empty_state_percent": {"Pd 4d": 76, "F 2p": 17, "La 5d": 1, "the rest": 6}}, "structure": {"cell": {"a": 7.958, "b": 7.82, "c": 5.714, "beta": 113.01}, "sites": [["La", "2a", 0, 0, 0], ["Pd", "4i", 0.4296, 0, 0.7474], ["F", "4i", 0.1893, 0, 0.7595], ["F", "4i", 0.3319, 0, 0.2836], ["F", "8j", 0.0721, 0.2519, 0.2595]], "relaxed_in": "r²SCAN", "starting_structure": "a calculated one from the Alexandria database"}, "ground_state": {"method": "r²SCAN", "program": "our DFT code", "energy_above_hull_meV_per_atom": 49, "magnetic_order": "antiferromagnetic"}, "notes_on_the_results": {"notes": ["The remaining notes are on the crystal's structure and ground state.", "The crystal's relaxation moved far from the starting structure.", "Without a U, the gap in r²SCAN of a compound with moments on an open d shell can be several times too narrow."]}, "run_times": {"this_property": ["Our DFT code, r²SCAN single point with density of states (22 atoms, 60 k-points, 693-point k-mesh for the density of states, spin-polarised): 93 s on 16 vCPUs (AMD EPYC)."]}}